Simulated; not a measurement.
{"formula": "C5H11IN2OS", "space_group": "P-1", "property": "effective masses", "method": {"name": "r²SCAN+rVV10 without spin–orbit coupling or phonons, as the bare bands' conductivity masses, averaged over each edge's carriers at 300 K", "program": "The DFT code and BoltzTraP2 26.3.1"}, "notes": ["A carrier's mass is the harmonic mean over directions.", "The distance to the next band is the least at one k-point, among the states within 0.1 eV of the edge.", "Spin–orbit coupling on its heavy atoms can change the masses markedly.", "Coordinates of k are in the reciprocal axes of the conventional cell.", "The remaining notes are on the crystal's structure and ground state.", "In a crystal of molecules, the gap in r²SCAN+rVV10 was typically 35 to 45% narrower than by G₀W₀ in our tests."], "structure": {"cell": {"a": 7.274, "b": 8.585, "c": 8.257, "alpha": 114.15, "beta": 89.94, "gamma": 102.24}, "sites": [["C", "2i", -0.0033, 0.244, 0.4705], ["C", "2i", 0.0284, 0.0247, 0.7657], ["C", "2i", 0.133, 0.2048, 0.8852], ["C", "2i", 0.1488, 0.0567, 0.2246], ["C", "2i", 0.3047, 0.9649, 0.5807], ["H", "2i", 0.0425, 0.4796, 0.679], ["H", "2i", 0.0416, 0.2668, 0.9844], ["H", "2i", 0.1775, 0.2859, 0.8125], ["H", "2i", 0.1893, 0.6466, 0.3481], ["H", "2i", 0.2458, 0.0034, 0.1294], ["H", "2i", 0.2603, 0.2027, 0.9542], ["H", "2i", 0.3008, 0.9402, 0.4401], ["H", "2i", 0.3652, 0.1031, 0.6618], ["H", "2i", 0.3817, 0.6384, 0.1221], ["H", "2i", 0.3902, 0.8854, 0.606], ["H", "2i", 0.4592, 0.543, 0.222], ["O", "2i", 0.397, 0.6381, 0.2394], ["N", "2i", 0.0571, 0.6325, 0.3931], ["N", "2i", 0.113, 0.9169, 0.624], ["S", "2i", 0.2148, 0.2695, 0.3893], ["I", "2i", 0.3528, 0.6955, 0.8432]], "relaxed_in": "r²SCAN+rVV10", "starting_structure": "a measured one from the Crystallography Open Database"}, "values": {"electron_mass_mₑ": 5.6, "electron_masses_by_direction_mₑ": {"at 6° from b": 2.4, "at 21° from the normal to the ab plane": 11, "at 15° from the normal to the bc plane": 31}, "electron_density_of_states_mass_mₑ": 6.8, "effective_density_of_conduction_states_at_300_K_per_cm3": 4.5e+20, "conduction_bottom_at": "zone-boundary point k = (0, 0.5, 0)", "distance_to_the_next_conduction_band_eV": 0.19, "hole_mass_mₑ": 7.6, "hole_masses_by_direction_mₑ": {"at 4° from the normal to the ac plane": 3.6, "at 13° from c": 10, "at 13° from a": 41}, "hole_density_of_states_mass_mₑ": 8.2, "effective_density_of_valence_states_at_300_K_per_cm3": 5.9e+20, "valence_top_at": "zone-boundary point k = (0, 0.5, 0)", "distance_to_the_next_valence_band_eV": 0.1}, "ground_state": {"method": "r²SCAN+rVV10", "program": "dft", "energy_above_hull_meV_per_atom": 135, "magnetic_order": "none"}, "notes_on_the_results": {"on_the_method": {"known_error": "We have no test on crystals of molecules or on bands as narrow as its electrons' and holes', whose masses depend strongly on the functional, and whose real carriers often hop as small polarons."}}, "run_times": {"this_property": ["r²SCAN+rVV10 single point with band energies, 5 runs (42 atoms, 36 k-points): from 28 s (bands at 62 k-points) to 73 s (bands at 320 k-points) on 16 vCPUs (Intel Xeon), summing to 3.7 min.", "BoltzTraP2, band interpolation and Boltzmann transport (42 atoms, 6 bands, 402 irreducible k-points): 5 s on 4 vCPUs (AMD EPYC).", "Together these used 60 vCPU-minutes."]}}